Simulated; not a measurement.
{"series": "Core levels after adsorption of the radicals CH3, NH2, OH and F on Ir(111), with a quarter layer of O in fcc hollows (2×2)", "what_changes": "the element", "about": "These values are gathered from the members' own records, and the series may have further members that aren't given here. A pair of members is compared in the methods that have both. The methods disagree on it if two put it in opposite orders, each by more than any stated margin, and it's otherwise too close to tell if one is within that margin. Signs are counted likewise. A percentage is null where the mean size is within the margin. Agreement between methods doesn't show that they're right.", "quantities": [{"quantity": "shift from the substrate's own line, of a surface atom that the species has changed, in eV", "methods_and_checks": ["Plane-wave PAW DFT in VASP 6.6.1, as the difference of total energies with and without a core hole, corrected on a surface for the hole's periodic images. Each functional takes the same structure, which r²SCAN+rVV10 in our DFT code relaxed, mostly from a learned potential's proposal. Each element's binding energies are tied to one measured line, so the functionals' agreement on their size shows little, and it's their changes between members that test them. The runs have a frozen core, and on our test molecules r²SCAN's 2p shifts of Al, Si, P and S were on average 6 to 7% larger than all-electron PySCF's, by up to 0.6 eV, and some metals' were off by as large a share or more. A small shift whose initial- and final-state parts nearly cancel can be off by a larger one. A member with unlike atoms of an element gives the sort that its note names. Unless the quantity names an element, that atom can be of another element from one member to the next, as the one that binds comes first. Outside metals each face has its own zero, its vacuum level, so a change of binding energy between faces includes that of their potentials, and spectra wouldn't show it as it stands. Members can differ in their site and coverage, and their own records have the known errors."], "members": [{"member": "CH3", "note": "4f7/2 of surface Ir bonded to 9 Ir, and to C of the species", "r²SCAN": -0.46, "RPBE": -0.44, "PBEsol": -0.44}, {"member": "NH2", "note": "4f7/2 of surface Ir bonded to 9 Ir, and to N of the species", "r²SCAN": -0.27, "RPBE": -0.27, "PBEsol": -0.26}, {"member": "OH", "note": "4f7/2 of surface Ir bonded to 9 Ir, and to O of the species", "r²SCAN": -0.02, "RPBE": -0.01, "PBEsol": 0.0}, {"member": "F", "note": "4f7/2 of surface Ir bonded to 9 Ir, and to F of the species; its sort is unchecked against measurements", "r²SCAN": 0.0, "RPBE": 0.01, "PBEsol": 0.02}], "agreement": {"margin": 0.1, "all methods": {"on_each_member's_sign": {"agree": 2, "disagree": 0, "too_close_to_tell": 2}, "on_each_pair's_order": {"agree": 5, "disagree": 0, "too_close_to_tell": 1}}, "RPBE against r²SCAN": {"on_each_member's_sign": {"agree": 2, "disagree": 0, "too_close_to_tell": 2}, "on_each_pair's_order": {"agree": 5, "disagree": 0, "too_close_to_tell": 1}, "mean_difference": 0.01, "mean_absolute_difference_as_percent_of_the_mean_size": 5.3, "mean_absolute_difference_in_changes_between_members_as_percent_of_their_mean_size": 3.7}, "PBEsol against r²SCAN": {"on_each_member's_sign": {"agree": 2, "disagree": 0, "too_close_to_tell": 2}, "on_each_pair's_order": {"agree": 5, "disagree": 0, "too_close_to_tell": 1}, "mean_difference": 0.0175, "mean_absolute_difference_as_percent_of_the_mean_size": 9.3, "mean_absolute_difference_in_changes_between_members_as_percent_of_their_mean_size": 1.8}}}]}